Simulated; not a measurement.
{"series": "Wet etching of Zr(OH)₃–NHZr(OH)₃, with 3 further water molecules", "what_changes": "the etchant", "about": "These values are gathered from the members' own records, and the series may have further members that aren't given here. A pair of members is compared in the methods that have both. The methods disagree on it if two put it in opposite orders, each by more than any stated margin, and it's otherwise too close to tell if one is within that margin. Signs are counted likewise. A percentage is null where the mean size is within the margin. Agreement between methods doesn't show that they're right.", "quantities": [{"quantity": "the free-energy barrier at 25 °C, in kJ/mol, as the largest rise from the separate reactants, their complex or an intermediate", "methods_and_checks": ["Each cluster is a free molecule, whose name gives the bond that breaks after a dash, or as atoms 1 and 2 of its SMILES, and one step's rate isn't a film's etch rate. The functionals' values are def2-TZVPD single points by PySCF 2.15.1, in SMD water unless another continuum is named, on B3LYP-D4's structures, which a learned potential proposed, and with B3LYP-D4's vibrations. Any CCSD(T) is Psi4 1.11's DLPNO, with MP2's correction to the basis limit and ωB97M-V's solvation. The separate reactants are the cluster alone, and the etchant with its waters, each at 1 mol/L but for water, which is pure. Every method's barrier is along the path whose top is the lowest found by ωB97M-V, though it may start from a minimum beside that path, and every method's highest free energy is on that same path, which needn't be the lowest by the other methods. These calculations missed their check against measurements. ωB97M-V's barriers are 13 kJ/mol (17%) off on average for molecules in water, and order 49 of 53 clearly different pairs rightly, but its differences are about as far off as the measured ones are large. Against films' etch rates it's 27 kJ/mol (30%) off for Si, Ge and their compounds, and 44 (54%) too low for metals' oxides. It orders only 24 of 35 clear pairs of films rightly, and wrongly makes nitride faster than silica in dilute HF, and Ge slower than Si in H₂O₂.", "A metal starts with at most four neighbours here, fewer than it has in many solids, and so may react far more easily than its film. Its levels include its uptake of water, which is taken to be fast, so they aren't like for like with a nonmetal's. It can take up only the case's own few waters, which it shares with any second metal, so it may still have too few.", {"for": ["OH⁻", "H₃O⁺ (hydrolysis)"], "about": "Water's own path also runs in such a bath, so a barrier above water's doesn't mean that this etchant slows the step."}, {"for": ["HF with H₃O⁺", "HCl"], "about": "The etchant's parts start together, and the cost of bringing them together from a dilute bath is left out."}], "members": [{"member": "water", "note": "Hydrolysis. The cluster's form has NH₂(Zr)(Zr) and O(Zr) in place of the named form's NH(Zr)(Zr) and OH(Zr), since none was found that is clearly lower by ωB97M-V. Its record lists a doubt.", "ωB97M-V": 54.2, "PBE0-D3(BJ)": 45.3, "r²SCAN-D4": 46.2, "LC-ωPBE-D3(BJ)": 56.1, "ωB97M-V in C-PCM": 67.5}, {"member": "OH⁻", "note": "Hydrolysis. The cluster's form has NH₂(Zr)(Zr) and O(Zr) in place of the named form's NH(Zr)(Zr) and OH(Zr), since none was found that is clearly lower by ωB97M-V.", "ωB97M-V": 57.8, "PBE0-D3(BJ)": 50.5, "r²SCAN-D4": 49.8, "LC-ωPBE-D3(BJ)": 61.0, "ωB97M-V in C-PCM": 66.2}, {"member": "H₃O⁺ (hydrolysis)", "note": "Hydrolysis. The cluster's form has NH₂(Zr)(Zr) and O(Zr) in place of the named form's NH(Zr)(Zr) and OH(Zr), since none was found that is clearly lower by ωB97M-V.", "ωB97M-V": 53.0, "PBE0-D3(BJ)": 46.5, "r²SCAN-D4": 47.1, "LC-ωPBE-D3(BJ)": 54.9, "ωB97M-V in C-PCM": 62.1}, {"member": "HF", "note": "Binding first. The cluster's form has NH₂(Zr)(Zr) and O(Zr) in place of the named form's NH(Zr)(Zr) and OH(Zr), since none was found that is clearly lower by ωB97M-V.", "ωB97M-V": 56.1, "PBE0-D3(BJ)": 48.5, "r²SCAN-D4": 49.4, "LC-ωPBE-D3(BJ)": 57.5, "ωB97M-V in C-PCM": 70.6}, {"member": "F⁻", "note": "Binding first. The cluster's form has NH₂(Zr)(Zr) and O(Zr) in place of the named form's NH(Zr)(Zr) and OH(Zr), since none was found that is clearly lower by ωB97M-V.", "ωB97M-V": 58.2, "PBE0-D3(BJ)": 50.3, "r²SCAN-D4": 50.6, "LC-ωPBE-D3(BJ)": 60.3, "ωB97M-V in C-PCM": 66.8}, {"member": "HF₂⁻", "note": "Binding first. The cluster's form has NH₂(Zr)(Zr) and O(Zr) in place of the named form's NH(Zr)(Zr) and OH(Zr), since none was found that is clearly lower by ωB97M-V.", "ωB97M-V": 65.0, "PBE0-D3(BJ)": 61.3, "r²SCAN-D4": 61.4, "LC-ωPBE-D3(BJ)": 71.7, "ωB97M-V in C-PCM": 76.3}, {"member": "HF with H₃O⁺", "note": "Binding first. Its zero leaves out the coming together of HF and H₃O⁺ from a dilute bath, whose free energy is +21 kJ/mol by ωB97M-V at 1 mol/L, from three waters round each. The cluster's form has NH₂(Zr)(Zr) and O(Zr) in place of the named form's NH(Zr)(Zr) and OH(Zr), since none was found that is clearly lower by ωB97M-V.", "ωB97M-V": 51.8, "PBE0-D3(BJ)": 59.6, "r²SCAN-D4": 51.1, "LC-ωPBE-D3(BJ)": 58.5, "ωB97M-V in C-PCM": 57.4}, {"member": "H₃PO₄", "note": "Binding first. The cluster's form has NH₂(Zr)(Zr) and O(Zr) in place of the named form's NH(Zr)(Zr) and OH(Zr), since none was found that is clearly lower by ωB97M-V.", "ωB97M-V": 63.0, "PBE0-D3(BJ)": 61.5, "r²SCAN-D4": 58.2, "LC-ωPBE-D3(BJ)": 67.5, "ωB97M-V in C-PCM": 74.3}, {"member": "HCl", "note": "Binding first. Its zero leaves out the coming together of Cl⁻ and H₃O⁺ from a dilute bath, whose free energy is +22 kJ/mol by ωB97M-V at 1 mol/L, from three waters round each. The cluster's form has NH₂(Zr)(Zr) and O(Zr) in place of the named form's NH(Zr)(Zr) and OH(Zr), since none was found that is clearly lower by ωB97M-V.", "ωB97M-V": 47.9, "PBE0-D3(BJ)": 41.8, "r²SCAN-D4": 42.6, "LC-ωPBE-D3(BJ)": 49.9, "ωB97M-V in C-PCM": 56.0}, {"member": "H₂O₂, keeping its O–O bond", "note": "Binding first. The cluster's form has NH₂(Zr)(Zr) and O(Zr) in place of the named form's NH(Zr)(Zr) and OH(Zr), since none was found that is clearly lower by ωB97M-V.", "ωB97M-V": 58.6, "PBE0-D3(BJ)": 53.1, "r²SCAN-D4": 51.5, "LC-ωPBE-D3(BJ)": 61.2, "ωB97M-V in C-PCM": 67.1}], "agreement": {"margin": 4.0, "all methods": {"on_each_member's_sign": {"agree": 10, "disagree": 0}, "on_each_pair's_order": {"agree": 19, "disagree": 6, "too_close_to_tell": 20}}, "PBE0-D3(BJ) against ωB97M-V": {"on_each_member's_sign": {"agree": 10, "disagree": 0}, "on_each_pair's_order": {"agree": 21, "disagree": 4, "too_close_to_tell": 20}, "mean_difference": -4.72, "mean_absolute_difference_as_percent_of_the_mean_size": 11.1, "mean_absolute_difference_in_changes_between_members_as_percent_of_their_mean_size": 80.4}, "r²SCAN-D4 against ωB97M-V": {"on_each_member's_sign": {"agree": 10, "disagree": 0}, "on_each_pair's_order": {"agree": 23, "disagree": 0, "too_close_to_tell": 22}, "mean_difference": -5.77, "mean_absolute_difference_as_percent_of_the_mean_size": 10.2, "mean_absolute_difference_in_changes_between_members_as_percent_of_their_mean_size": 42.6}, "LC-ωPBE-D3(BJ) against ωB97M-V": {"on_each_member's_sign": {"agree": 10, "disagree": 0}, "on_each_pair's_order": {"agree": 26, "disagree": 0, "too_close_to_tell": 19}, "mean_difference": 3.3, "mean_absolute_difference_as_percent_of_the_mean_size": 5.8, "mean_absolute_difference_in_changes_between_members_as_percent_of_their_mean_size": 35.9}, "ωB97M-V in C-PCM against ωB97M-V": {"on_each_member's_sign": {"agree": 10, "disagree": 0}, "on_each_pair's_order": {"agree": 28, "disagree": 0, "too_close_to_tell": 17}, "mean_difference": 9.87, "mean_absolute_difference_as_percent_of_the_mean_size": 17.5, "mean_absolute_difference_in_changes_between_members_as_percent_of_their_mean_size": 51.1}}}, {"quantity": "the path's highest free energy above the separate reactants at 25 °C, in kJ/mol", "methods_and_checks": ["Each cluster is a free molecule, whose name gives the bond that breaks after a dash, or as atoms 1 and 2 of its SMILES, and one step's rate isn't a film's etch rate. The functionals' values are def2-TZVPD single points by PySCF 2.15.1, in SMD water unless another continuum is named, on B3LYP-D4's structures, which a learned potential proposed, and with B3LYP-D4's vibrations. Any CCSD(T) is Psi4 1.11's DLPNO, with MP2's correction to the basis limit and ωB97M-V's solvation. The separate reactants are the cluster alone, and the etchant with its waters, each at 1 mol/L but for water, which is pure. Every method's barrier is along the path whose top is the lowest found by ωB97M-V, though it may start from a minimum beside that path, and every method's highest free energy is on that same path, which needn't be the lowest by the other methods. These calculations missed their check against measurements. ωB97M-V's barriers are 13 kJ/mol (17%) off on average for molecules in water, and order 49 of 53 clearly different pairs rightly, but its differences are about as far off as the measured ones are large. Against films' etch rates it's 27 kJ/mol (30%) off for Si, Ge and their compounds, and 44 (54%) too low for metals' oxides. It orders only 24 of 35 clear pairs of films rightly, and wrongly makes nitride faster than silica in dilute HF, and Ge slower than Si in H₂O₂.", "A metal starts with at most four neighbours here, fewer than it has in many solids, and so may react far more easily than its film. Its levels include its uptake of water, which is taken to be fast, so they aren't like for like with a nonmetal's. It can take up only the case's own few waters, which it shares with any second metal, so it may still have too few.", {"for": ["OH⁻", "H₃O⁺ (hydrolysis)"], "about": "Water's own path also runs in such a bath, so a barrier above water's doesn't mean that this etchant slows the step."}, {"for": ["HF with H₃O⁺", "HCl"], "about": "The etchant's parts start together, and the cost of bringing them together from a dilute bath is left out."}], "members": [{"member": "water", "ωB97M-V": -98.2, "PBE0-D3(BJ)": -73.3, "r²SCAN-D4": -94.5, "LC-ωPBE-D3(BJ)": -92.6, "ωB97M-V in C-PCM": -143.2}, {"member": "OH⁻", "ωB97M-V": -130.9, "PBE0-D3(BJ)": -98.8, "r²SCAN-D4": -122.3, "LC-ωPBE-D3(BJ)": -118.7, "ωB97M-V in C-PCM": -190.8}, {"member": "H₃O⁺ (hydrolysis)", "ωB97M-V": -126.4, "PBE0-D3(BJ)": -98.6, "r²SCAN-D4": -116.9, "LC-ωPBE-D3(BJ)": -118.4, "ωB97M-V in C-PCM": -177.4}, {"member": "HF", "ωB97M-V": -124.4, "PBE0-D3(BJ)": -97.6, "r²SCAN-D4": -117.5, "LC-ωPBE-D3(BJ)": -121.3, "ωB97M-V in C-PCM": -166.5}, {"member": "F⁻", "ωB97M-V": -110.5, "PBE0-D3(BJ)": -80.1, "r²SCAN-D4": -104.5, "LC-ωPBE-D3(BJ)": -100.6, "ωB97M-V in C-PCM": -175.3}, {"member": "HF₂⁻", "ωB97M-V": -107.3, "PBE0-D3(BJ)": -82.7, "r²SCAN-D4": -107.9, "LC-ωPBE-D3(BJ)": -101.6, "ωB97M-V in C-PCM": -157.8}, {"member": "HF with H₃O⁺", "ωB97M-V": -174.5, "PBE0-D3(BJ)": -134.8, "r²SCAN-D4": -157.6, "LC-ωPBE-D3(BJ)": -167.3, "ωB97M-V in C-PCM": -226.0}, {"member": "H₃PO₄", "ωB97M-V": -148.1, "PBE0-D3(BJ)": -125.0, "r²SCAN-D4": -142.5, "LC-ωPBE-D3(BJ)": -145.5, "ωB97M-V in C-PCM": -185.2}, {"member": "HCl", "ωB97M-V": -144.7, "PBE0-D3(BJ)": -113.6, "r²SCAN-D4": -128.5, "LC-ωPBE-D3(BJ)": -138.3, "ωB97M-V in C-PCM": -200.4}, {"member": "H₂O₂, keeping its O–O bond", "ωB97M-V": -118.0, "PBE0-D3(BJ)": -91.7, "r²SCAN-D4": -122.0, "LC-ωPBE-D3(BJ)": -108.6, "ωB97M-V in C-PCM": -163.2}], "agreement": {"margin": 4.0, "all methods": {"on_each_member's_sign": {"agree": 10, "disagree": 0}, "on_each_pair's_order": {"agree": 33, "disagree": 6, "too_close_to_tell": 6}}, "PBE0-D3(BJ) against ωB97M-V": {"on_each_member's_sign": {"agree": 10, "disagree": 0}, "on_each_pair's_order": {"agree": 40, "disagree": 0, "too_close_to_tell": 5}, "mean_difference": 28.7, "mean_absolute_difference_as_percent_of_the_mean_size": 22.4, "mean_absolute_difference_in_changes_between_members_as_percent_of_their_mean_size": 20.8}, "r²SCAN-D4 against ωB97M-V": {"on_each_member's_sign": {"agree": 10, "disagree": 0}, "on_each_pair's_order": {"agree": 39, "disagree": 2, "too_close_to_tell": 4}, "mean_difference": 6.88, "mean_absolute_difference_as_percent_of_the_mean_size": 6.1, "mean_absolute_difference_in_changes_between_members_as_percent_of_their_mean_size": 29.1}, "LC-ωPBE-D3(BJ) against ωB97M-V": {"on_each_member's_sign": {"agree": 10, "disagree": 0}, "on_each_pair's_order": {"agree": 40, "disagree": 0, "too_close_to_tell": 5}, "mean_difference": 7.01, "mean_absolute_difference_as_percent_of_the_mean_size": 5.5, "mean_absolute_difference_in_changes_between_members_as_percent_of_their_mean_size": 13.6}, "ωB97M-V in C-PCM against ωB97M-V": {"on_each_member's_sign": {"agree": 10, "disagree": 0}, "on_each_pair's_order": {"agree": 37, "disagree": 3, "too_close_to_tell": 5}, "mean_difference": -50.3, "mean_absolute_difference_as_percent_of_the_mean_size": 39.2, "mean_absolute_difference_in_changes_between_members_as_percent_of_their_mean_size": 37.7}}}, {"quantity": "the free energy of the whole reaction with the neutral reagent, between separate molecules with no explicit water at 25 °C, in kJ/mol", "methods_and_checks": ["Each cluster is a free molecule, whose name gives the bond that breaks after a dash, or as atoms 1 and 2 of its SMILES, and one step's rate isn't a film's etch rate. The functionals' values are def2-TZVPD single points by PySCF 2.15.1, in SMD water unless another continuum is named, on B3LYP-D4's structures, which a learned potential proposed, and with B3LYP-D4's vibrations. Any CCSD(T) is Psi4 1.11's DLPNO, with MP2's correction to the basis limit and ωB97M-V's solvation. The separate reactants are the cluster alone, and the etchant with its waters, each at 1 mol/L but for water, which is pure.", "Against eight measured equilibria, ωB97M-V's net reactions are 28 kJ/mol (109%) too favourable for the four in which HF replaces a borate's OH, and 6 (47%) off on average for the rest.", {"for": ["HF"], "about": "Against the NBS tables (Wagman et al., J. Phys. Chem. Ref. Data 11, Suppl. 2, 1982), ωB97M-V in SMD hydrates a lone HF 14 kJ/mol (43%) too weakly, and a water 4 kJ/mol (16%) too strongly, which by itself makes the side with HF too high."}], "members": [{"member": "water", "note": "The form of [OH][Zr]([OH])([OH])[NH][Zr]([OH])([OH])[OH] that is used has NH₂(Zr)(Zr) and O(Zr) in place of the named form's NH(Zr)(Zr) and OH(Zr), since none was found that is clearly lower by ωB97M-V. The form of [NH2][Zr]([OH])([OH])[OH] that is used has NH₃(Zr) and O(Zr) in place of the named form's NH₂(Zr) and OH(Zr), since none was found that is clearly lower by ωB97M-V.", "ωB97M-V": -75.2, "PBE0-D3(BJ)": -70.0, "r²SCAN-D4": -73.9, "LC-ωPBE-D3(BJ)": -73.9, "CCSD(T)": -74.9, "ωB97M-V in C-PCM": -82.9}, {"member": "HF", "note": "The form of [OH][Zr]([OH])([OH])[NH][Zr]([OH])([OH])[OH] that is used has NH₂(Zr)(Zr) and O(Zr) in place of the named form's NH(Zr)(Zr) and OH(Zr), since none was found that is clearly lower by ωB97M-V. The form of [NH2][Zr]([OH])([OH])[OH] that is used has NH₃(Zr) and O(Zr) in place of the named form's NH₂(Zr) and OH(Zr), since none was found that is clearly lower by ωB97M-V.", "ωB97M-V": -130.4, "PBE0-D3(BJ)": -124.3, "r²SCAN-D4": -131.0, "LC-ωPBE-D3(BJ)": -132.1, "CCSD(T)": -128.6, "ωB97M-V in C-PCM": -132.8}, {"member": "H₃PO₄", "note": "The form of [OH][Zr]([OH])([OH])[NH][Zr]([OH])([OH])[OH] that is used has NH₂(Zr)(Zr) and O(Zr) in place of the named form's NH(Zr)(Zr) and OH(Zr), since none was found that is clearly lower by ωB97M-V. The form of [NH2][Zr]([OH])([OH])[OH] that is used has NH₃(Zr) and O(Zr) in place of the named form's NH₂(Zr) and OH(Zr), since none was found that is clearly lower by ωB97M-V.", "ωB97M-V": -98.4, "PBE0-D3(BJ)": -95.8, "r²SCAN-D4": -96.7, "LC-ωPBE-D3(BJ)": -101.1, "CCSD(T)": -102.0, "ωB97M-V in C-PCM": -92.6}, {"member": "HCl", "note": "The form of [OH][Zr]([OH])([OH])[NH][Zr]([OH])([OH])[OH] that is used has NH₂(Zr)(Zr) and O(Zr) in place of the named form's NH(Zr)(Zr) and OH(Zr), since none was found that is clearly lower by ωB97M-V. The form of [NH2][Zr]([OH])([OH])[OH] that is used has NH₃(Zr) and O(Zr) in place of the named form's NH₂(Zr) and OH(Zr), since none was found that is clearly lower by ωB97M-V.", "ωB97M-V": -116.0, "PBE0-D3(BJ)": -115.6, "r²SCAN-D4": -117.1, "LC-ωPBE-D3(BJ)": -113.2, "CCSD(T)": -119.9, "ωB97M-V in C-PCM": -121.9}, {"member": "H₂O₂, keeping its O–O bond", "note": "The form of [OH][Zr]([OH])([OH])[NH][Zr]([OH])([OH])[OH] that is used has NH₂(Zr)(Zr) and O(Zr) in place of the named form's NH(Zr)(Zr) and OH(Zr), since none was found that is clearly lower by ωB97M-V. The form of [NH2][Zr]([OH])([OH])[OH] that is used has NH₃(Zr) and O(Zr) in place of the named form's NH₂(Zr) and OH(Zr), since none was found that is clearly lower by ωB97M-V.", "ωB97M-V": -77.3, "PBE0-D3(BJ)": -71.0, "r²SCAN-D4": -82.7, "LC-ωPBE-D3(BJ)": -72.8, "CCSD(T)": -83.9, "ωB97M-V in C-PCM": -86.3}], "agreement": {"margin": 4.0, "all methods": {"on_each_member's_sign": {"agree": 5, "disagree": 0}, "on_each_pair's_order": {"agree": 9, "disagree": 0, "too_close_to_tell": 1}}, "PBE0-D3(BJ) against ωB97M-V": {"on_each_member's_sign": {"agree": 5, "disagree": 0}, "on_each_pair's_order": {"agree": 9, "disagree": 0, "too_close_to_tell": 1}, "mean_difference": 4.12, "mean_absolute_difference_as_percent_of_the_mean_size": 4.1, "mean_absolute_difference_in_changes_between_members_as_percent_of_their_mean_size": 10.3}, "r²SCAN-D4 against ωB97M-V": {"on_each_member's_sign": {"agree": 5, "disagree": 0}, "on_each_pair's_order": {"agree": 9, "disagree": 0, "too_close_to_tell": 1}, "mean_difference": -0.82, "mean_absolute_difference_as_percent_of_the_mean_size": 2.0, "mean_absolute_difference_in_changes_between_members_as_percent_of_their_mean_size": 11.1}, "LC-ωPBE-D3(BJ) against ωB97M-V": {"on_each_member's_sign": {"agree": 5, "disagree": 0}, "on_each_pair's_order": {"agree": 9, "disagree": 0, "too_close_to_tell": 1}, "mean_difference": 0.84, "mean_absolute_difference_as_percent_of_the_mean_size": 2.6, "mean_absolute_difference_in_changes_between_members_as_percent_of_their_mean_size": 12.7}, "CCSD(T) against ωB97M-V": {"on_each_member's_sign": {"agree": 5, "disagree": 0}, "on_each_pair's_order": {"agree": 9, "disagree": 0, "too_close_to_tell": 1}, "mean_difference": -2.4, "mean_absolute_difference_as_percent_of_the_mean_size": 3.3, "mean_absolute_difference_in_changes_between_members_as_percent_of_their_mean_size": 14.1}, "ωB97M-V in C-PCM against ωB97M-V": {"on_each_member's_sign": {"agree": 5, "disagree": 0}, "on_each_pair's_order": {"agree": 9, "disagree": 0, "too_close_to_tell": 1}, "mean_difference": -3.84, "mean_absolute_difference_as_percent_of_the_mean_size": 6.2, "mean_absolute_difference_in_changes_between_members_as_percent_of_their_mean_size": 23.4}}}]}